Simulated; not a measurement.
{"material": "amorphous Sm₀.₉Sr₀.₁O₀.₈₈N₀.₃₈ on GaN", "family": "amorphous insulators on GaN and silicon carbide", "design": {"channel": "GaN", "host": "Sm", "guest": "Sr", "share": 0.1, "nitrogen": 0.3}, "what": "one cell of amorphous Sm₀.₉Sr₀.₁O₀.₈₈N₀.₃₈", "formula": "Sm38Sr4N16O37", "method": "Quenched from the melt with the learned potential PET-MAD, which also gave the vibrations, and relaxed with its cell in r²SCAN (our DFT code). The gap with vibrations is from one snapshot, so its difference from the gap at rest is noisy. A gap is at Γ. It passes over one filled level for every 20 anions, and up to as many empty ones that are spread over fewer than ten atoms. The optical permittivity is from r²SCAN in VASP.", "check_against_measurements": {"summary": "Barriers for holes were compared with 18 photoemission values from three groups, mostly of simple oxides on GaN. A change of insulator within one group's values was 0.63 eV off, against 1.03 eV for predicting no change, but among the metal oxides alone it was hardly better than predicting no change. Barriers for electrons failed the same check (1.6 eV off, no better than no change), and oxynitrides, the interface's own dipole and the other properties are unchecked.", "properties": {"barrier for holes": {"bar": "missed, with an error in a change of 0.63 eV, where 0.5 was allowed and predicting no change gives 1.03", "least_change_taken_as_resolved": "0.65 eV"}}, "failed": {"barrier for electrons": "an error in a change of 1.63 eV, against a bar of 0.50 and 1.60 for predicting no change"}}, "known_limit": "Against 12 measured cases on GaN and SiC, ten of this method's conduction edges were within about 0.8 eV, as often high as low. MgO's was about 3 eV too low, and that of an oxide of Al and Ti 1.5 eV too high. So a change in the barrier for electrons between insulators was no better than predicting none. Where our DFT code holds a lanthanide's 4f shell in the core, it uses pslibrary's PAW files with an added f projector. That projector was set by agreement with VASP, so a repeat in VASP isn't wholly independent.", "caveats": ["The learned potential treated Sm as Y. DFT has Sm with its 4f shell in the core, so the edges leave out any 4f levels.", "By our own rule, a cell is partly crystallised if its cations' strongest Bragg peak is over half a perfect crystal's. Glassy ones have 0.15 to 0.4 of it, and some lie between.", "The hybrid's gaps of these glasses can miss those of real films by about 2 eV either way. Silica's is 9.9 eV against a measured 8.9 (Afanas'ev and Stesmans, 2000), and MgO's barriers on GaN are 2.3 eV for holes and 0.1 for electrons, against a measured 1.2 and 2.8 (Supardan and colleagues, 2019)."], "quench_ps": 13.8, "partly_crystallised": false, "density_g_cm3": 6.404, "optical_permittivity_zz": 4.529, "gap_ev": {"r2scan": 1.898, "hse06": 2.607, "dielectric_dependent_pbe0": 3.121, "dielectric_dependent_pbe0_with_vibrations": 3.024}, "cations": {"Sm": {"anions_around": 5.368, "median_bond_angstrom": 2.363}, "Sr": {"anions_around": 4.75, "median_bond_angstrom": 2.551}}, "largest_force_left_ev_angstrom": 0.058, "structure_from_learned_potential": {"lattice_angstrom": [[11.834, 0.0, 0.0], [0.0, 11.834, 0.0], [0.0, 0.0, 11.834]], "sites_fractional": [["O", 0.4259, 0.8776, 0.4695], ["O", 0.2508, 0.8185, 0.0262], ["Sm", 0.4459, 0.4343, 0.9856], ["Sm", 0.1424, 0.5292, 0.958], ["Sm", 0.3424, 0.3734, 0.5283], ["N", 0.3709, 0.0727, 0.9831], ["Sm", 0.2881, 0.2232, 0.2948], ["Sr", 0.5773, 0.4327, 0.3503], ["Sm", 0.6613, 0.7241, 0.8238], ["Sm", 0.5041, 0.1928, 0.1337], ["Sm", 0.0365, 0.336, 0.4621], ["Sm", 0.4619, 0.8805, 0.6637], ["O", 0.0875, 0.9968, 0.5564], ["O", 0.6186, 0.361, 0.02], ["Sm", 0.0368, 0.0299, 0.1391], ["Sm", 0.6488, 0.2266, 0.8709], ["Sm", 0.5364, 0.9853, 0.3667], ["N", 0.843, 0.424, 0.1197], ["O", 0.0216, 0.6318, 0.0572], ["N", 0.0707, 0.3522, 0.9836], ["N", 0.3029, 0.5599, 0.0358], ["Sm", 0.9354, 0.5567, 0.2069], ["Sm", 0.7612, 0.974, 0.107], ["O", 0.8525, 0.7993, 0.4826], ["N", 0.5246, 0.3998, 0.551], ["Sm", 0.8644, 0.8091, 0.2933], ["O", 0.1119, 0.6103, 0.8028], ["O", 0.5565, 0.0871, 0.7763], ["Sm", 0.1414, 0.7511, 0.1663], ["N", 0.9296, 0.8713, 0.1216], ["N", 0.6329, 0.1012, 0.4684], ["Sm", 0.5631, 0.2076, 0.598], ["Sm", 0.7619, 0.2539, 0.1024], ["Sm", 0.1046, 0.6044, 0.4324], ["Sm", 0.8984, 0.7659, 0.9639], ["O", 0.8554, 0.3016, 0.452], ["Sm", 0.0169, 0.3034, 0.1664], ["O", 0.7257, 0.8514, 0.9566], ["N", 0.1526, 0.1766, 0.1794], ["Sm", 0.3827, 0.1558, 0.797], ["Sm", 0.3353, 0.9609, 0.1407], ["Sm", 0.6878, 0.5356, 0.0566], ["Sm", 0.9549, 0.6064, 0.6984], ["O", 0.1706, 0.9166, 0.2374], ["O", 0.985, 0.4977, 0.5373], ["O", 0.5562, 0.577, 0.8917], ["O", 0.6906, 0.3057, 0.7058], ["O", 0.3712, 0.3998, 0.348], ["O", 0.0665, 0.0806, 0.9605], ["N", 0.4144, 0.0876, 0.2648], ["N", 0.4891, 0.8514, 0.1143], ["N", 0.0819, 0.44, 0.288], ["O", 0.8019, 0.6091, 0.9267], ["Sm", 0.2319, 0.6541, 0.6761], ["Sm", 0.5405, 0.9674, 0.9468], ["O", 0.2483, 0.5324, 0.5424], ["O", 0.5313, 0.5875, 0.1351], ["Sm", 0.896, 0.4369, 0.937], ["O", 0.6365, 0.8047, 0.6601], ["N", 0.1021, 0.7362, 0.5715], ["N", 0.7485, 0.5611, 0.6612], ["O", 0.021, 0.2429, 0.6404], ["Sm", 0.2266, 0.215, 0.0135], ["Sr", 0.4032, 0.6646, 0.4518], ["O", 0.2474, 0.6582, 0.3021], ["O", 0.4794, 0.325, 0.8307], ["Sr", 0.2169, 0.896, 0.4391], ["O", 0.1986, 0.1906, 0.806], ["O", 0.3959, 0.7146, 0.6477], ["O", 0.3136, 0.9929, 0.7095], ["O", 0.9466, 0.4309, 0.7648], ["O", 0.6957, 0.9009, 0.2708], ["O", 0.373, 0.2077, 0.6151], ["O", 0.7738, 0.6657, 0.1975], ["Sm", 0.4147, 0.7152, 0.0014], ["Sm", 0.1826, 0.1394, 0.6183], ["O", 0.9267, 0.7855, 0.7741], ["Sr", 0.2004, 0.9492, 0.8735], ["N", 0.8763, 0.1303, 0.1945], ["Sm", 0.2756, 0.4856, 0.214], ["O", 0.0106, 0.6999, 0.3027], ["Sm", 0.5849, 0.4644, 0.7137], ["Sm", 0.9729, 0.865, 0.6067], ["Sm", 0.0168, 0.2283, 0.8357], ["Sm", 0.7068, 0.6981, 0.5361], ["N", 0.3589, 0.3194, 0.115], ["O", 0.6468, 0.2594, 0.2519], ["N", 0.6476, 0.1075, 0.0277], ["O", 0.8333, 0.2634, 0.9135], ["Sm", 0.8382, 0.3811, 0.6251], ["O", 0.201, 0.2469, 0.4638], ["O", 0.5941, 0.6539, 0.3921], ["Sm", 0.5984, 0.7373, 0.2244], ["Sm", 0.7679, 0.1703, 0.3633], ["O", 0.4912, 0.8149, 0.853]]}, "structure_after_r2scan": {"lattice_angstrom": [[12.157, 0.216, 0.146], [0.216, 12.093, 0.138], [0.146, 0.138, 12.141]], "sites_fractional": [["O", 0.4205, 0.8743, 0.4662], ["O", 0.255, 0.8275, 0.0279], ["Sm", 0.4473, 0.4434, 0.9867], ["Sm", 0.1405, 0.5309, 0.9583], ["Sm", 0.3412, 0.3735, 0.53], ["N", 0.3704, 0.0706, 0.9793], ["Sm", 0.2898, 0.2229, 0.2963], ["Sr", 0.5743, 0.4329, 0.3528], ["Sm", 0.6753, 0.7295, 0.8152], ["Sm", 0.5149, 0.2009, 0.142], ["Sm", 0.0374, 0.3292, 0.4557], ["Sm", 0.4517, 0.8806, 0.6614], ["O", 0.0951, 0.987, 0.5582], ["O", 0.6166, 0.3626, 0.0254], ["Sm", 0.0399, 0.0238, 0.1339], ["Sm", 0.6499, 0.2362, 0.8747], ["Sm", 0.5394, 0.983, 0.3693], ["N", 0.8421, 0.4231, 0.1191], ["O", 0.0214, 0.6226, 0.0655], ["N", 0.0735, 0.3518, 0.9892], ["N", 0.2961, 0.5702, 0.0369], ["Sm", 0.9327, 0.5502, 0.213], ["Sm", 0.7591, 0.9602, 0.0947], ["O", 0.8474, 0.8011, 0.4762], ["N", 0.5217, 0.4043, 0.5505], ["Sm", 0.8646, 0.8083, 0.2873], ["O", 0.0714, 0.6487, 0.8298], ["O", 0.5622, 0.0993, 0.779], ["Sm", 0.1453, 0.7475, 0.1642], ["N", 0.937, 0.865, 0.1105], ["N", 0.6356, 0.0941, 0.4703], ["Sm", 0.5698, 0.2058, 0.5999], ["Sm", 0.7717, 0.2497, 0.1014], ["Sm", 0.1045, 0.6012, 0.4355], ["Sm", 0.9167, 0.7572, 0.9468], ["O", 0.8569, 0.2931, 0.4554], ["Sm", 0.0227, 0.2978, 0.1695], ["O", 0.734, 0.8489, 0.9515], ["N", 0.1626, 0.1692, 0.1755], ["Sm", 0.386, 0.1704, 0.7967], ["Sm", 0.3369, 0.9646, 0.1446], ["Sm", 0.6866, 0.5373, 0.053], ["Sm", 0.9386, 0.6045, 0.6909], ["O", 0.1693, 0.9105, 0.2416], ["O", 0.9839, 0.4889, 0.5319], ["O", 0.5664, 0.5838, 0.8943], ["O", 0.6905, 0.3074, 0.7026], ["O", 0.3762, 0.3957, 0.3488], ["O", 0.0679, 0.0789, 0.955], ["N", 0.4201, 0.0885, 0.2647], ["N", 0.4912, 0.8537, 0.1071], ["N", 0.0906, 0.4321, 0.2871], ["O", 0.8087, 0.6119, 0.9237], ["Sm", 0.2052, 0.655, 0.6892], ["Sm", 0.5412, 0.9738, 0.9425], ["O", 0.2469, 0.5369, 0.5553], ["O", 0.5279, 0.5908, 0.1339], ["Sm", 0.9021, 0.4408, 0.9374], ["O", 0.6177, 0.7824, 0.6443], ["N", 0.0809, 0.7279, 0.5759], ["N", 0.7536, 0.5544, 0.6552], ["O", 0.0171, 0.2343, 0.6434], ["Sm", 0.2374, 0.2218, 0.0149], ["Sr", 0.3982, 0.665, 0.4681], ["O", 0.2499, 0.6588, 0.3123], ["O", 0.479, 0.3377, 0.8328], ["Sr", 0.2136, 0.8853, 0.4352], ["O", 0.2021, 0.2014, 0.8036], ["O", 0.3558, 0.7341, 0.6537], ["O", 0.3158, 0.0059, 0.715], ["O", 0.9629, 0.4298, 0.7633], ["O", 0.6911, 0.8973, 0.2641], ["O", 0.3812, 0.2063, 0.6127], ["O", 0.7706, 0.6637, 0.2087], ["Sm", 0.4208, 0.7223, 0.997], ["Sm", 0.1872, 0.1305, 0.6201], ["O", 0.8786, 0.7815, 0.7523], ["Sr", 0.2167, 0.9607, 0.8812], ["N", 0.8872, 0.13, 0.1994], ["Sm", 0.278, 0.4882, 0.2171], ["O", 0.0107, 0.6939, 0.3007], ["Sm", 0.5875, 0.468, 0.7073], ["Sm", 0.9573, 0.8693, 0.6009], ["Sm", 0.0222, 0.228, 0.8393], ["Sm", 0.7069, 0.6886, 0.5233], ["N", 0.3601, 0.3239, 0.1156], ["O", 0.6532, 0.26, 0.2555], ["N", 0.6512, 0.1096, 0.0287], ["O", 0.8333, 0.2723, 0.9098], ["Sm", 0.8511, 0.3643, 0.6327], ["O", 0.205, 0.2428, 0.4678], ["O", 0.581, 0.6445, 0.3946], ["Sm", 0.5917, 0.7355, 0.2285], ["Sm", 0.7732, 0.1655, 0.3649], ["O", 0.4994, 0.8225, 0.8468]]}, "run_times": ["r²SCAN and HSE06 on the channel's crystal in our DFT code (4 atoms): 11 s on 16 vCPUs (Intel Xeon).", "melt, quench and vibrations of the glass with PET-MAD, 6 runs (95 atoms): 736 to 1,253 s each on 4 vCPUs (AMD EPYC, Intel Xeon).", "r²SCAN relaxation of the glass in our DFT code, 6 runs (95 atoms): 220 to 1,102 s each on 16 vCPUs (Intel Xeon).", "levels of the glass in our DFT code, once with HSE06 and twice with dielectric-dependent PBE0, 6 runs (95 atoms): 333 to 635 s each on 16 vCPUs (Intel Xeon).", "melt and quench of the insulator on the channel with PET-MAD, 10 runs (282 atoms): 790 to 1,438 s each on 16 vCPUs (AMD EPYC, Intel Xeon).", "r²SCAN relaxation of the stack in our DFT code, 10 runs (372 atoms): 877 to 1,433 s each on 16 vCPUs (Intel Xeon)."]}